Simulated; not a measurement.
{"formula": "C10H19NO", "space_group": "P2_1", "property": "electric field gradients and quadrupole couplings", "method": {"name": "r²SCAN+rVV10", "program": "dft", "known_error": "In our tests on 74 crystals, 83 quadrupole couplings of various elements lay typically 10% from the measured ones, and within 25% four times in five, though small ones can be far off."}, "notes": ["The gradients are for atoms at rest. Vzz is the tensor's principal value of largest size. A coupling is the size of eQVzz/h, for the isotope's tabulated quadrupole moment Q (Stone, IAEA, INDC(NDS)-0833, 2021). A site's number counts its element's sites in the structure's order.", "Our tests had no ²H, and no ¹⁴N in a molecule. Where water or a CH₃, NH₃ or NH₄ group turns, a measured coupling is an average, and can be far smaller.", "The remaining notes are on the crystal's structure and ground state.", "In a crystal of molecules, the gap in r²SCAN+rVV10 was typically 35 to 45% narrower than by G₀W₀ in our tests."], "caution": "Some of these results are doubtful; see the notes after them.", "structure": {"cell": {"a": 5.01, "b": 8.633, "c": 10.852, "beta": 98.52}, "sites": [["C", "2a", 0.0208, 0, 0.2575], ["C", "2a", 0.101, 0.8017, 0.4458], ["C", "2a", 0.1275, 0.5552, 0.314], ["C", "2a", 0.1685, 0.0134, 0.1438], ["C", "2a", 0.19, 0.8617, 0.0704], ["C", "2a", 0.2008, 0.9425, 0.3772], ["C", "2a", 0.2448, 0.6477, 0.4294], ["C", "2a", 0.2873, 0.7326, 0.1605], ["C", "2a", 0.2897, 0.4098, 0.2963], ["C", "2a", 0.3732, 0.8806, 0.9717], ["H", "2a", 0.0143, 0.3321, 0.9744], ["H", "2a", 0.0781, 0.0214, 0.6745], ["H", "2a", 0.059, 0.6145, 0.7243], ["H", "2a", 0.1036, 0.1897, 0.8239], ["H", "2a", 0.1173, 0.287, 0.5819], ["H", "2a", 0.0663, 0.0975, 0.0774], ["H", "2a", 0.156, 0.4251, 0.7648], ["H", "2a", 0.1305, 0.8271, 0.5456], ["H", "2a", 0.1965, 0.3449, 0.2147], ["H", "2a", 0.2296, 0.0394, 0.4426], ["H", "2a", 0.2354, 0.5733, 0.5103], ["H", "2a", 0.2991, 0.9717, 0.906], ["H", "2a", 0.2994, 0.3348, 0.3779], ["H", "2a", 0.3882, 0.7731, 0.92], ["H", "2a", 0.3727, 0.0584, 0.1735], ["H", "2a", 0.4029, 0.9165, 0.3558], ["H", "2a", 0.459, 0.6697, 0.4266], ["H", "2a", 0.4236, 0.4129, 0.985], ["H", "2a", 0.4945, 0.44, 0.2829], ["O", "2a", 0.4698, 0.2082, 0.804], ["N", "2a", 0.0893, 0.6533, 0.2028]], "relaxed_in": "r²SCAN+rVV10", "starting_structure": "a measured one from the Crystallography Open Database"}, "values": {"sites": {"C1": {"Vzz_1e21_V_per_m2": -0.81, "asymmetry": 0.58}, "C2": {"Vzz_1e21_V_per_m2": -0.6, "asymmetry": 0.65}, "C3": {"Vzz_1e21_V_per_m2": 2.84, "asymmetry": 0.17}, "C4": {"Vzz_1e21_V_per_m2": 0.7, "asymmetry": 0.84}, "C5": {"Vzz_1e21_V_per_m2": -0.46, "asymmetry": 0.46}, "C6": {"Vzz_1e21_V_per_m2": -0.77, "asymmetry": 0.54}, "C7": {"Vzz_1e21_V_per_m2": -0.55, "asymmetry": 0.76}, "C8": {"Vzz_1e21_V_per_m2": 3.78, "asymmetry": 0.47}, "C9": {"Vzz_1e21_V_per_m2": 0.67, "asymmetry": 0.48}, "C10": {"Vzz_1e21_V_per_m2": 0.68, "asymmetry": 0.6}, "H1": {"Vzz_1e21_V_per_m2": 2.67, "asymmetry": 0.02, "isotope": "2H", "quadrupole_coupling_size_MHz": 0.185, "highest_NQR_line_MHz": 0.139}, "H2": {"Vzz_1e21_V_per_m2": 2.65, "asymmetry": 0.05, "isotope": "2H", "quadrupole_coupling_size_MHz": 0.183, "highest_NQR_line_MHz": 0.14}, "H3": {"Vzz_1e21_V_per_m2": 2.75, "asymmetry": 0.04, "isotope": "2H", "quadrupole_coupling_size_MHz": 0.19, "highest_NQR_line_MHz": 0.144}, "H4": {"Vzz_1e21_V_per_m2": 3.18, "asymmetry": 0.19, "isotope": "2H", "quadrupole_coupling_size_MHz": 0.22, "highest_NQR_line_MHz": 0.175}, "H5": {"Vzz_1e21_V_per_m2": 2.69, "asymmetry": 0.03, "isotope": "2H", "quadrupole_coupling_size_MHz": 0.186, "highest_NQR_line_MHz": 0.141}, "H6": {"Vzz_1e21_V_per_m2": 2.75, "asymmetry": 0.03, "isotope": "2H", "quadrupole_coupling_size_MHz": 0.19, "highest_NQR_line_MHz": 0.144}, "H7": {"Vzz_1e21_V_per_m2": 2.64, "asymmetry": 0.02, "isotope": "2H", "quadrupole_coupling_size_MHz": 0.182, "highest_NQR_line_MHz": 0.138}, "H8": {"Vzz_1e21_V_per_m2": 2.78, "asymmetry": 0.03, "isotope": "2H", "quadrupole_coupling_size_MHz": 0.192, "highest_NQR_line_MHz": 0.146}, "H9": {"Vzz_1e21_V_per_m2": 2.82, "asymmetry": 0.03, "isotope": "2H", "quadrupole_coupling_size_MHz": 0.195, "highest_NQR_line_MHz": 0.147}, "H10": {"Vzz_1e21_V_per_m2": 2.78, "asymmetry": 0.04, "isotope": "2H", "quadrupole_coupling_size_MHz": 0.192, "highest_NQR_line_MHz": 0.146}, "H11": {"Vzz_1e21_V_per_m2": 2.74, "asymmetry": 0.03, "isotope": "2H", "quadrupole_coupling_size_MHz": 0.19, "highest_NQR_line_MHz": 0.144}, "H12": {"Vzz_1e21_V_per_m2": 2.83, "asymmetry": 0.03, "isotope": "2H", "quadrupole_coupling_size_MHz": 0.196, "highest_NQR_line_MHz": 0.148}, "H13": {"Vzz_1e21_V_per_m2": 2.81, "asymmetry": 0.03, "isotope": "2H", "quadrupole_coupling_size_MHz": 0.194, "highest_NQR_line_MHz": 0.147}, "H14": {"Vzz_1e21_V_per_m2": 2.81, "asymmetry": 0.03, "isotope": "2H", "quadrupole_coupling_size_MHz": 0.194, "highest_NQR_line_MHz": 0.147}, "H15": {"Vzz_1e21_V_per_m2": 2.7, "asymmetry": 0.02, "isotope": "2H", "quadrupole_coupling_size_MHz": 0.187, "highest_NQR_line_MHz": 0.141}, "H16": {"Vzz_1e21_V_per_m2": 2.7, "asymmetry": 0.04, "isotope": "2H", "quadrupole_coupling_size_MHz": 0.186, "highest_NQR_line_MHz": 0.142}, "H17": {"Vzz_1e21_V_per_m2": 2.74, "asymmetry": 0.04, "isotope": "2H", "quadrupole_coupling_size_MHz": 0.189, "highest_NQR_line_MHz": 0.144}, "H18": {"Vzz_1e21_V_per_m2": 2.83, "asymmetry": 0.03, "isotope": "2H", "quadrupole_coupling_size_MHz": 0.195, "highest_NQR_line_MHz": 0.148}, "H19": {"Vzz_1e21_V_per_m2": 2.84, "asymmetry": 0.02, "isotope": "2H", "quadrupole_coupling_size_MHz": 0.197, "highest_NQR_line_MHz": 0.148}, "O": {"Vzz_1e21_V_per_m2": -14.4, "asymmetry": 0.38, "isotope": "17O", "quadrupole_coupling_size_MHz": 8.91, "highest_NQR_line_MHz": 2.6}, "N": {"Vzz_1e21_V_per_m2": -6.89, "asymmetry": 0.33, "Vzz_axis": "at 83° to the line to its nearest atom, an H", "isotope": "14N", "quadrupole_coupling_size_MHz": 3.4, "highest_NQR_line_MHz": 2.83}}}, "ground_state": {"method": "r²SCAN+rVV10", "program": "dft", "energy_above_hull_meV_per_atom": 74, "magnetic_order": "none"}, "notes_on_the_results": {"notes": ["By Löwdin's projections, N's p orbital along the axis of Vzz holds 1.60 electrons, and the two across it 1.24 each on average. These counts move charge from anions to cations, so they compare only between sites with like neighbours, and to about 0.03 electron. In our tests such counts followed large changes of a gradient, but not always those of about 10%.", "Where the asymmetry is near 1, Vzz's sign and axis say little.", "The remaining notes are on the crystal's structure and ground state.", "Its volume ends 9% smaller than in the measured structure from which it began. The calculation leaves out thermal and zero-point expansion."]}, "run_times": {"this_property": ["r²SCAN+rVV10 single point with electric field gradients (62 atoms, 90 k-points): 20 s on 16 vCPUs (AMD EPYC).", "r²SCAN+rVV10 single point (62 atoms, 90 k-points): 35 s on 16 vCPUs (AMD EPYC).", "Together these used 15 vCPU-minutes."]}}